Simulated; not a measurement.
{"formula": "NiPt4Zn3", "space_group": "I4/mmm", "property": "orbital make-up of the electronic states", "method": {"name": "r²SCAN, with Löwdin's projections of the states", "program": "our DFT code", "known_error": "In our tests on 61 crystals, our DFT code and VASP agreed within 0.05 eV on a centre and 1 point on a share nine times in ten, but another choice of orbitals often changes a share by 10 to 60% of itself, and typically moves a centre by 0.1 eV, or by 0.3 for an early metal's d and 0.7 for a metal's p."}, "notes": ["Our DFT code projects the states on free atoms' orbitals, made orthogonal by Löwdin's method, and our own script averages over energy, so counts and shares are approximate.", "A shell's centre is the mean energy of the middle 80% of its filled states, over all its element's atoms, and its marks are the means around their 10% and 90% points. Its count includes its share of the bonds, so a formally empty shell has one too.", "In our tests against measurement (in arXiv:1505.05245 and arXiv:2007.11150), r²SCAN put the d states of Zn and Cd 1.6 to 3.2 eV too high.", "Energies are from the Fermi level, and states are counted down to −12 eV, or −17 for Zn 3d. A shell may have gaps between its marks, so its centre is a mean and needn't be a level. Weight in a distant band can pull a mark far out, and the centre too.", "Densities of states are of both spins, and are converged to about 5%, except beside narrow peaks and in dips. Those at the Fermi level are averaged over about 0.1 eV, so beside a steep edge they take in its tail.", "The rest of the states lies in shells that aren't named, such as most elements' outer s, or in no orbital, as between the atoms. Most metals' empty p shells aren't projected on, so their neighbours' counts and shares take in part of that weight.", "These states are calculated without spin–orbit coupling, which would split Pt 5d.", "The remaining notes are on the crystal's structure and ground state.", "r²SCAN can give a metal moments that are too large, or that the real one lacks, and can choose the wrong order."], "caution": "The crystal's structure or ground state is in some doubt; see the notes after the results.", "values": {"filled_shells": {"Ni 3d": {"electrons_per_atom": 8.7, "centre_eV": -2.05, "lower_mark_eV": -4.3, "upper_mark_eV": -0.7}, "Pt 5d": {"electrons_per_atom": 9.2, "centre_eV": -3.42, "lower_mark_eV": -6.1, "upper_mark_eV": -1.4}, "Zn 3d": {"electrons_per_atom": 10.0, "centre_eV": -7.38, "lower_mark_eV": -7.9, "upper_mark_eV": -6.2}}, "states_at_the_fermi_level_per_eV_per_atom": 0.32, "mean_states_per_eV_per_atom_in_ranges_from_the_fermi_level": {"−1.5 to 0 eV": 0.73, "−0.3 to 0 eV": 0.29, "0 to 0.3 eV": 0.5, "0 to 1.5 eV": 0.31}, "shares_at_the_fermi_level_percent": {"Pt 5d": 37, "Ni 3d": 34, "Zn 3d": 1, "the rest": 28}, "states_at_the_fermi_level_per_eV_per_atom_of_its_element": {"Ni 3d": 0.88, "Pt 5d": 0.24, "Zn 3d": 0.007}}, "structure": {"cell": {"a": 3.992, "c": 13.947}, "sites": [["Ni", "2a", 0, 0, 0], ["Pt", "8g", 0, 0.5, 0.1237], ["Zn", "2b", 0, 0, 0.5], ["Zn", "4e", 0, 0, 0.2504]], "relaxed_in": "r²SCAN", "starting_structure": "a calculated one from the Alexandria database"}, "ground_state": {"method": "r²SCAN", "program": "our DFT code", "energy_above_hull_meV_per_atom": 4, "magnetic_order": "antiferromagnetic", "kind_of_order_is_decided_in_this_method": false}, "notes_on_the_results": {"notes": ["Within 1.5 eV of the Fermi level the density of states, per eV and atom and averaged over about 0.1 eV, is highest (1.30) at −1.35 eV. Within 1.5 eV of the Fermi level it is lowest (0.22) at +0.75 eV.", "The remaining notes are on the crystal's structure and ground state.", "The magnetic order is undecided, since the lowest states are too close to rank with confidence."]}, "run_times": {"this_property": ["Our DFT code, r²SCAN single point with density of states (16 atoms, 7×7×7 k-mesh, 2,028-point k-mesh for the density of states, spin-polarised): 2.1 min on 16 vCPUs (AMD EPYC)."]}}